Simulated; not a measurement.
{"material": "amorphous Ga₂₂Te₅₃S₂₅", "nominal_atomic_percent": {"Ga": 22.0, "S": 25.0, "Te": 53.0}, "how_its_cells_were_made": "A learned potential (a NEP) cooled 6 melts of about 100 atoms (starting temperature 1200 K) at 0.7 K/ps, under 0.3 GPa, and another, PET-MAD, annealed them. VASP, in r²SCAN+rVV10 without spin, then relaxed each glass's atoms and volume at 0 K. The melts were cooled under a load, which was chosen to bring six trial glasses near their measured densities. So fast a quench leaves more disorder than a real glass has, and the composition may really crystallise or unmix.", "caution": "Some of these results are doubtful; see the notes after them.", "cell": "Number 6 of 6. One cell's values scatter about the glass's.", "atoms_in_the_cell": {"Ga": 22, "S": 25, "Te": 53}, "structure": {"method": "A learned potential's quench, last relaxed in r²SCAN+rVV10 by our DFT code.", "cubic_cell_side_angstrom": 14.547, "positions_angstrom": {"Ga": [[5.67, 1.19, 6.08], [2.56, 7.59, 3.28], [0.61, 6.47, 6.17], [2.35, 0.39, 12.59], [4.78, 10.12, 10.85], [1.43, 1.0, 3.85], [9.71, 5.05, 8.58], [12.42, 2.16, 1.76], [9.1, 1.42, 7.92], [0.45, 14.17, 1.19], [7.36, 3.98, 5.84], [12.14, 2.86, 10.1], [2.27, 12.3, 9.82], [1.17, 11.94, 3.64], [6.34, 3.17, 8.99], [13.36, 1.45, 13.16], [14.4, 12.47, 12.67], [3.41, 1.44, 9.23], [3.22, 13.51, 6.56], [14.44, 0.19, 9.83], [0.13, 4.26, 3.15], [4.31, 10.15, 5.08]], "S": [[1.6, 1.51, 10.66], [4.77, 2.68, 10.49], [11.79, 0.86, 0.06], [0.58, 6.51, 3.83], [2.12, 12.66, 12.14], [14.23, 12.28, 0.33], [10.17, 14.53, 6.57], [6.82, 1.04, 8.13], [13.17, 3.35, 12.03], [11.88, 4.89, 9.12], [3.05, 10.25, 9.42], [9.39, 3.46, 6.89], [2.28, 13.71, 2.65], [13.11, 1.48, 8.57], [13.21, 14.19, 11.71], [13.83, 0.58, 2.95], [6.75, 2.3, 4.52], [3.88, 13.73, 8.82], [5.71, 4.55, 7.32], [0.36, 12.82, 8.77], [0.94, 1.27, 14.19], [4.97, 13.82, 5.22], [3.86, 7.92, 5.07], [13.57, 4.0, 1.2], [1.7, 0.71, 6.22]], "Te": [[13.24, 8.28, 6.69], [9.89, 10.38, 5.32], [0.02, 4.11, 7.08], [6.95, 8.58, 10.11], [7.63, 11.98, 5.32], [8.14, 11.91, 9.33], [9.43, 10.92, 1.94], [1.67, 5.47, 9.67], [7.62, 5.79, 14.25], [4.43, 8.67, 13.05], [3.39, 2.57, 6.78], [11.83, 13.38, 7.84], [10.19, 12.99, 10.92], [4.07, 6.51, 1.47], [10.74, 6.67, 5.51], [11.03, 10.76, 14.17], [6.8, 7.77, 3.47], [5.26, 6.6, 11.21], [5.57, 10.95, 2.85], [10.25, 2.46, 3.25], [0.79, 8.73, 12.28], [4.86, 3.07, 0.03], [9.78, 13.54, 2.91], [2.5, 3.2, 3.21], [4.79, 0.55, 13.48], [3.67, 10.88, 0.73], [14.05, 6.79, 10.76], [11.18, 7.0, 1.81], [13.29, 10.45, 11.49], [7.04, 11.56, 13.44], [9.67, 1.65, 10.52], [10.61, 10.82, 7.99], [8.2, 4.18, 10.57], [7.68, 8.25, 0.82], [7.46, 14.43, 1.71], [8.86, 13.61, 13.43], [10.44, 5.32, 14.12], [2.09, 11.23, 6.01], [9.04, 7.35, 7.6], [12.89, 3.61, 4.98], [3.27, 4.4, 12.64], [5.81, 12.57, 11.17], [1.84, 5.94, 14.44], [12.73, 8.64, 0.39], [1.47, 9.76, 2.08], [6.09, 10.38, 6.97], [13.15, 12.07, 4.04], [8.47, 5.54, 3.93], [2.73, 7.03, 7.59], [9.02, 9.13, 12.29], [8.34, 2.5, 1.23], [13.23, 9.33, 4.06], [10.81, 7.03, 11.91]]}}, "density": {"method": "The volume that VASP's r²SCAN+rVV10 gave after the learned potential's quench.", "known_error": "It was about 4% under the measured density in 32 chalcogenide glasses and films.", "g_per_cm3": 4.91}, "thermal_conductivity": {"method": "Calculated by the harmonic theory of Allen and Feldman, in r²SCAN+rVV10 without spin, by our plane-wave PAW DFT code. That relaxed the cell's atoms again at its volume, to 0.003 eV/Å, and found its force constants by perturbation theory, at 420 eV and Γ. They were interpolated to 4×4×4 wavevectors. The long-ranged forces of the Born charges are left out in this cell, where the filled and empty levels at that k-point, which may be a defect's, lie within 0.5 eV, and the levels there are smeared by 0.05 eV. A mode's diffusivity sums its couplings to the others by the heat flux, and we gave that sum's delta function a Gaussian's standard deviation of 0.39 meV, which is four spacings of the lower half of the modes. The modes have Bose–Einstein statistics, and the structure is frozen at every temperature. Anharmonicity, the long free paths of sound waves, any electrons' heat and a film's interfaces are left out.", "known_error": "It usually reads low, and it failed its check on changes. For about 35 chalcogenide glasses and films at room temperature, it gave a median of about 0.75 of the measured value, and 0.6 to 1.15 for eight in ten. Most bulk selenides read about 0.7, as did Ge₂Sb₂Te₅, the best-measured film, while one laboratory's films and two Te-rich glasses mostly read high. It followed the changes among bulk Ge–Ga–Se glasses, but among like tellurides it did worse than assuming none. Other temperatures are unchecked, and many such glasses soften or crystallise below 600 K.", "at_300_k_w_per_m_k": 0.141, "along_x_y_and_z_at_300_k_w_per_m_k": [0.147, 0.129, 0.146], "by_temperature_w_per_m_k": {"100 K": 0.128, "150 K": 0.135, "200 K": 0.138, "250 K": 0.14, "300 K": 0.141, "400 K": 0.142, "500 K": 0.142, "600 K": 0.142}}, "notes_on_the_results": {"caution": ["Some or all of this glass's cells have partly unmixed, into domains about as wide as a cell. So the values can depend on the cell's size, and needn't be a uniform glass's. "]}, "run_times": ["r²SCAN+rVV10 relaxation, perturbation theory and Allen–Feldman sums in our DFT code (100 atoms): 2,874 s on 16 vCPUs (AMD EPYC)."]}